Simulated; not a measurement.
{"formula": "Sr2YPuO6", "space_group": "P2_1/c", "property": "relaxed structure and formation energy", "method": {"name": "r²SCAN", "program": "dft", "known_error": "On compounds of Pa to Cm in our tests, with or without rVV10, it missed over 50 measured formation enthalpies by 0.07 to 0.08 eV per atom and 147 volumes by 2.2% on average."}, "notes": ["A learned potential took the relaxation's first steps, and DFT finished it. No distortion of lower symmetry was looked for, except any that an order of spins or orbitals brings, so the crystal may be unstable against one.", "The values with spin–orbit coupling rest on a further run, with no atom moved and the spins started along c. All the others leave it out. With Pa to Cm we haven't tested the coupling's effect on the formation energy against measurement, and it can differ much between functionals and between programs.", "The hull is built from a list of measured and predicted phases of these elements, in the same method. Most of those were relaxed by a learned potential and then loosely by DFT, which in a few left the potential's cell as it was.", "In our tests the cohesive energies of 22 transition metals missed by 0.4 eV per atom on average, and a compound carries its elements' errors in proportion.", "In our tests the cohesive energies of Th to Cm missed by up to 1 eV per atom.", "The density takes Pu's mass number as 244.", "A label such as O1 counts that element's sites, in the structure's order.", "Our list of phases has no other structure of this formula, so none was compared.", "A partly filled 5f shell has several states in r²SCAN, and a calculation can end in one that is up to 0.1 eV per atom above the lowest, with another gap and another ranking of the magnetic orders.", "The moments on plutonium are the spins alone, without the orbital moment, which opposes the spin and is usually as large or larger. The real moments on plutonium, and their order, may be quite different, or they may vanish.", "Plutonium has no stable isotope, so this crystal is radioactive.", "Its gap is called direct or indirect in the zone of the magnetic cell, which is twice as large as the crystal's primitive cell and folds its bands. r²SCAN puts the filled 5f levels of plutonium too high and the empty ones too low, so the real gap may be much wider than r²SCAN's, as it was by 1.5 to 2 eV in our tests of three dioxides.", "r²SCAN can choose the wrong magnetic order, or give one to a crystal that really has none."], "structure": {"cell": {"a": 5.933, "b": 6.057, "c": 10.323, "beta": 125.1}, "sites": [["Sr", "4e", 0.2608, 0.0438, 0.7491], ["Y", "2a", 0, 0, 0], ["Pu", "2d", 0.5, 0, 0.5], ["O", "4e", 0.1591, 0.0363, 0.2572], ["O", "4e", 0.262, 0.699, 0.0504], ["O", "4e", 0.357, 0.2129, 0.0546]], "relaxed_in": "r²SCAN", "before_relaxation": {"source": "a calculated one from the Alexandria database", "space_group": "P2_1/c", "cell": {"a": 5.97, "b": 6.101, "c": 10.394, "beta": 124.99}, "sites": [["Sr", "4e", 0.2604, 0.0436, 0.7494], ["Y", "2a", 0, 0, 0], ["Pu", "2d", 0.5, 0, 0.5], ["O", "4e", 0.1604, 0.0366, 0.2578], ["O", "4e", 0.2623, 0.6976, 0.0497], ["O", "4e", 0.3578, 0.2128, 0.0544]]}}, "values": {"formation_energy_eV_per_atom": -3.372, "energy_above_hull_meV_per_atom": 0, "cohesive_energy_eV_per_atom": 6.17, "band_gap_eV": 1.35, "gap_is_direct": true, "least_direct_gap_eV": 1.35, "density_g_per_cm3": 6.61, "volume_Å3_per_atom": 15.18, "magnetic_order": "antiferromagnetic", "kind_of_order_is_decided_in_this_method": true, "net_moment_μB_per_formula_unit": 0.0, "formation_energy_with_spin_orbit_eV_per_atom": -3.409, "band_gap_with_spin_orbit_eV": 1.35, "dimensions_of_bonding": 3, "is_polar": false, "nearest_neighbours_Å": {"Pu–O": 2.14, "Y–O": 2.25, "Sr–O": 2.5}, "neighbours": {"Sr": "8 O at 2.50 to 3.04 Å [2 more O at 3.51 to 3.57 Å]", "Y": "6 O (2 at 2.25 and 4 at 2.26 Å) [YO₆ octahedron]", "Pu": "6 O (4 at 2.14 and 2 at 2.15 Å) [PuO₆ octahedron]", "O1": "1 Pu at 2.14 Å, 1 Y at 2.26 Å and 2 Sr at 2.50 and 2.63 Å", "O2": "1 Pu at 2.14 Å, 1 Y at 2.25 Å and 3 Sr (1 at 2.53, 1 at 2.83 and 1 at 3.01 Å)", "O3": "1 Pu at 2.15 Å, 1 Y at 2.26 Å and 3 Sr (1 at 2.53, 1 at 2.80 and 1 at 3.04 Å)"}, "shortest_distances_of_other_pairs_Å": {"Sr–Y": 3.47, "Sr–Pu": 3.48}, "lowest_mixture_of_other_formulas": [{"formula": "Sr2Pu2O7", "space_group": "P-1", "share_of_atoms": 0.367, "formation_energy_eV_per_atom": -3.243, "structure_is_by_analogy": true}, {"formula": "SrY2O4", "space_group": "Pnma", "share_of_atoms": 0.35, "formation_energy_eV_per_atom": -3.626, "structure_is_from": "the Materials Project"}, {"formula": "Sr3PuO6", "space_group": "R-3", "share_of_atoms": 0.167, "formation_energy_eV_per_atom": -3.073, "structure_is_from": "Alexandria"}, {"formula": "Sr2PuO4", "space_group": "Pbam", "share_of_atoms": 0.117, "formation_energy_eV_per_atom": -3.273, "structure_is_by_analogy": true}], "energy_above_that_mixture_meV_per_atom": -19}, "notes_on_the_results": {"notes": ["Through its 8 O, Sr shares faces with 1 Y and 1 Pu, edges with 4 Sr, 2 Y and 2 Pu, and corners with 6 Sr, 1 Y and 1 Pu. Through its 6 O, Y shares faces with 2 Sr, edges with 4 Sr, and corners with 2 Sr and 6 Pu. Through its 6 O, Pu shares faces with 2 Sr, edges with 4 Sr, and corners with 2 Sr and 6 Y.", "The formation energy is relative to fcc Sr (ferromagnetic in r²SCAN, unlike the real metal; the moments lower that metal by about 8 meV per Sr atom), hcp Y (ferromagnetic in r²SCAN, unlike the real metal; the moments lower that metal by about 40 meV per Y atom), distorted δ-Pu (not its usual form, antiferromagnetic in r²SCAN, unlike the real metal) and O₂ molecules.", "The relaxed crystal is itself among the listed phases, one from Alexandria."]}, "run_times": {"relaxation_and_ground_state": ["The learned potential PET-OMat, first guess at the structure, which DFT may not use (20 atoms): 11 s on 4 vCPUs (AMD EPYC).", "r²SCAN single point, 5 runs (20 atoms): from 19 s (36 k-points, light settings) to 6.8 min (36 k-points, spin-polarised) on 4 vCPUs (Intel Xeon), summing to 23 min.", "r²SCAN single point, 18 runs (spin-polarised): from 52 s (20 atoms, 36 k-points, light settings) to 9.9 min (20 atoms, 144 k-points) on 16 vCPUs, summing to 67 min.", "r²SCAN relaxation (20 atoms, 36 k-points, spin-polarised, 9 steps): 6.3 min on 16 vCPUs (Intel Xeon).", "r²SCAN single point with band energies, 3 runs (40 atoms, spin-polarised): from 3.2 min (12 k-points, bands at 12 k-points) to 13 min (72 k-points, bands at 55 k-points) on 16 vCPUs (Intel Xeon), summing to 27 min.", "r²SCAN+SOC single point with band energies (40 atoms, 12 k-points, bands at 12 k-points): 22 min on 16 vCPUs (Intel Xeon).", "Together these used 34 vCPU-hours."]}}